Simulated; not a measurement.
{"formula": "Ag2ZnCl5", "space_group": "C2/c", "property": "Bader charges", "method": {"name": "r²SCAN+rVV10, with Bader's analysis of the density", "program": "our DFT code", "known_error": "In our tests on over 100 crystals, our DFT code's and VASP's mean charges of an element differed by 0.01 e in the median, and by about 0.3 e at most, in perchlorates, where our DFT code's match a calculation with all the electrons."}, "notes": ["Sites are numbered by element in the order of the structure's list, and are given only where an element's atoms differ by 0.05 e or more.", "A Bader charge is not an oxidation state: in a salt it's usually smaller, and in an alloy it also counts how the atoms share the space.", "Our own script averages the atoms' charges, and gives any maximum of the density on a bond between two like atoms of a non-metal or metalloid to those atoms.", "Electrons between the atoms, as in an electride, count as an atom's unless the density has a maximum there."], "caution": "The crystal's structure or ground state is in some doubt; see the notes after the results.", "values": {"mean_charges_e": {"Ag": 0.75, "Zn": 1.19, "Cl": -0.54}, "charges_of_unlike_sites_e": {"Ag1": 0.82, "Ag2": 0.67, "Cl1": -0.46, "Cl2": -0.53, "Cl3": -0.57}, "mean_basin_volumes_Å3": {"Ag": 19.0, "Zn": 12.6, "Cl": 29.2}}, "structure": {"cell": {"a": 10.579, "b": 8.966, "c": 9.574, "beta": 117.73}, "sites": [["Ag", "4a", 0, 0, 0], ["Ag", "4c", 0.25, 0.25, 0], ["Zn", "4e", 0, 0.3928, 0.25], ["Cl", "4e", 0, 0.9298, 0.25], ["Cl", "8f", -0.0127, 0.2747, 0.0353], ["Cl", "8f", 0.1983, 0.4657, 0.8228]], "relaxed_in": "r²SCAN+rVV10", "starting_structure": "a calculated one from the Alexandria database"}, "ground_state": {"method": "r²SCAN+rVV10", "program": "our DFT code", "energy_above_hull_meV_per_atom": 77, "magnetic_order": "none"}, "notes_on_the_results": {"notes": ["The basins leave out 2% of the cell, where the density is under 0.001 electrons per bohr³.", "The remaining notes are on the crystal's structure and ground state.", "By the formula's charges, there are holes on its Ag or its anions, which r²SCAN+rVV10 may spread too far. So the real crystal may have moments or a gap, as most other salts with such holes do in our calculations."]}, "run_times": {"this_property": ["Our DFT code, r²SCAN+rVV10 single point with Bader charges (16 atoms, 245 k-points): 35 s on 16 vCPUs (Intel Xeon)."]}}